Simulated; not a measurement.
{"formula": "LiPdRhO4", "space_group": "Imma", "property": "spin–orbit splittings at the band edges", "method": {"name": "r²SCAN with spin–orbit coupling", "program": "dft", "known_error": "In our tests on 11 semiconductors with no atom heavier than tellurium, r²SCAN's split-off energies were typically 5% under the measured ones (in Carrier and Wei, arXiv:cond-mat/0403409), while its gaps are usually too narrow, and its spin splittings have had only one test against measurement (Sakano et al., arXiv:1205.3005)."}, "notes": ["The bands, and so the gap, were made self-consistent with spin–orbit coupling, with no atom moved.", "The crystal has an inversion, which with time reversal keeps every level twofold, so no band's spins are split.", "Coordinates of k are in the reciprocal axes of the conventional cell."], "caution": "The crystal's structure or ground state is in some doubt; see the notes after the results.", "values": {"r²SCAN_gap_without_the_coupling_eV": 0.47, "r²SCAN_gap_with_the_coupling_eV": 0.46, "valence_top_at": "zone-boundary point k = (0, 0, 1)", "conduction_bottom_at": "zone-boundary point k = (0, 0, 1)", "valence_spin_splitting_meV": 0, "valence_spin_splitting_coefficient_α_eV_Å": 0, "conduction_spin_splitting_meV": 0, "conduction_spin_splitting_coefficient_α_eV_Å": 0}, "structure": {"cell": {"a": 6.021, "b": 6.042, "c": 8.512}, "sites": [["Li", "4e", 0, 0.25, 0.6185], ["Pd", "4c", 0.25, 0.25, 0.25], ["Rh", "4a", 0, 0, 0], ["O", "8h", 0, 0.0258, 0.2388], ["O", "8i", 0.2258, 0.25, 0.0143]], "relaxed_in": "r²SCAN", "starting_structure": "a calculated one from the Alexandria database"}, "ground_state": {"method": "r²SCAN", "program": "dft", "energy_above_hull_meV_per_atom": 14, "magnetic_order": "none"}, "notes_on_the_results": {"notes": ["Without the coupling, neither edge is a threefold level that lies clear of the other bands, so no split-off energy is given.", "The remaining notes are on the crystal's structure and ground state.", "In r²SCAN, a gap as narrow as this crystal's is often half the real one, or less."]}, "run_times": {"this_property": ["r²SCAN+SOC single point with band energies (14 atoms, 5×5×5 k-mesh, with a search for the band edges over many further k-points): 16 s on 16 vCPUs (Intel Xeon)."]}}